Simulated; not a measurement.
{"step": "Al(MeCp)(CH3)2* → Al(MeCp)(CH3)* + CH3*", "abbreviations": {"MeCp": "methylcyclopentadienyl, C6H7"}, "face": "D0₂₃-ZrAl₃(110)", "about": "Part of a network of reactions for the thermal atomic layer deposition of ZrAl3 on itself. The slab was cut from the crystal at rev-vdW-DF2's lattice (a = 4.007, c = 17.296 Å), and is 8.6 Å thick, with its lowest 57% of atoms held and Al outermost. In rev-vdW-DF2 it had the lowest surface energy of 26 endings of 5 low-index faces that aren't polar, each in its smallest cell, at chemical potentials midway between those of the film's equilibria with its two neighbouring solids. In rev-vdW-DF2's tests of this slab with Cl, CO and an adatom, a finer k-mesh than the energies' moved an energy of adsorption by up to 0.03 eV (1.9%), a wider cell (where the site was the same) by 0.01 eV (0.7%), and more held layers by 0.05 eV (3.6%), where the percentages are of those energies' mean size. The film is taken to be this form of the crystal, though it may grow in another, or be amorphous.", "method": "Plane-wave PAW DFT in our DFT code. rev-vdW-DF2 made the structures and vibrations, from starts that learned potentials proposed, and r²SCAN+rVV10, optB88-vdW and RPBE are single points on those structures. optB88-vdW is close kin to rev-vdW-DF2, so their agreement shows little, and RPBE has no dispersion, so it binds large fragments too weakly. A star marks what is adsorbed. Each fragment is alone in its cell on a clean face, where a film that grows is crowded and rough. Energies are electronic, with no zero-point energy unless they say so. The slab is Al66Zr18, with its lowest 48 atoms held, in a cell of 1.47 nm² by 25 Å, with a dipole correction. Its k-mesh is 2×2 shifted for structures and 3×3 shifted for energies, which are extrapolated from a Gaussian smearing of 0.2 eV. Each energy had a search for lower electronic states. rev-vdW-DF2's also tested for a magnet, and the other methods have spin only where it found one. Wavenumbers are with the slab held still, so by the reduced mass the stretch of a bond to one of its atoms is too low, by up to about half where that atom is much the lighter. Reactants and products are each at their lowest found, and apart, from runs that aren't among those timed here. Free molecules and solids were relaxed in rev-vdW-DF2 too, in cells and meshes of their own, and each method has one cutoff for them and the slab. Atoms count as bonded within 1.22 times the sum of their covalent radii plus 0.1 Å, and hollows of different stacking aren't told apart.", "search": "The learned potential PET-MAD began 18 scans and 40 guesses with the bonds half made, and refined the lowest, which it also tried at 24 other places. Another learned potential climbed from 32 copies of the lowest tops. DFT tried 4 of the lowest paths, and a lower one may exist. Moves between sites and conformers are taken to be faster than the step. One calculator jumped between all these structures, which is the likely cause of any warning on its trajectory's energy.", "known_errors": ["Against 15 barriers of small molecules on Ru, Rh, Ir and NiAl, derived from measurements (three are those of functionals that match molecular beams, one of them RPBE), the mean absolute error was 0.41 eV (46% of the mean size) in rev-vdW-DF2, 0.50 (55%) in r²SCAN+rVV10, 0.35 (39%) in optB88-vdW and 0.16 (18%) in RPBE. On average rev-vdW-DF2 put the 7 from the gas 0.56 eV (77%) too low, the 5 splittings on the surface 0.29 eV (31%) too low and the 3 recombinations 0.28 eV (22%) too high. In rev-vdW-DF2, 29 differences between them of over 0.2 eV (0.87 on average) were 58% off, and 86% had the right sign. So rev-vdW-DF2 missed our pass mark (0.2 eV and 25%, with differences under 50% off and 85% right in sign). RPBE met it. Trends between faces are barely tested. No measured case had a halogen, a precursor or a large ligand, or was on Mo or a silicide.", "In all 26 whole reactions that were checked against tabulated enthalpies (of metal halides, carbonyls and RuO₄), all four methods put the way from the gaseous precursor to the film too far uphill, by a mean 1.6 to 1.9 eV a molecule (47% to 57% of the mean size). Their spread doesn't show this error, and how it's shared among the steps is unknown.", "A random 162 steps were searched again on PET-MAD alone, about three times as hard and from another seed. In rev-vdW-DF2 its top was over 0.1 eV lower (about 14% of a typical barrier) in 24, and that much higher in 11. Only 10 of the lower ones were converged saddles that lead to the products, and those were at most 0.5 eV lower.", "As a test of the program alone, VASP made r²SCAN+rVV10 single points on the same structures for 1099 steps of smaller fragments without spin. Its barriers differed from our DFT code's by a mean 0.004 eV (0.6% of their mean size), and by at most 0.03."], "outcome": "In DFT a rough band between a minimum of the reactants and one of the products showed no saddle above both, so the top is the highest minimum on it.", "top_above_the_reactants_eV": {"rev-vdW-DF2": 0.0, "r²SCAN+rVV10": 0.0, "optB88-vdW": 0.0, "RPBE": 0.0, "range": "0.00 eV, of values near zero (0.00 eV without RPBE)"}, "top_above_the_free_molecule_eV": {"rev-vdW-DF2": -1.58, "r²SCAN+rVV10": -1.68, "optB88-vdW": -1.55, "RPBE": -0.15, "range": "1.53 eV, 123% of their mean size (0.13 eV without RPBE)", "signs": "agree"}, "reaction_energy_eV": {"rev-vdW-DF2": -0.08, "r²SCAN+rVV10": 0.01, "optB88-vdW": -0.11, "RPBE": -0.35, "range": "0.36 eV, 262% of their mean size (0.12 eV without RPBE)", "signs": "too near zero to tell"}, "rates": {"about": "By transition-state theory, at kT/h over the highest in free energy of the top and the two sides, with no tunnelling, diffusion or count of equivalent paths. Where two fragments meet, a constant is per site, and is to be multiplied by both coverages. The adsorbate's atoms vibrate harmonically on a rigid slab, with imaginary modes and those under 50 cm⁻¹ raised to that, which understates the entropy of what is loosely bound.", "°C": [200, 300, 400], "forward": {"rev-vdW-DF2_zero_point_change_to_the_top_eV": 0.0, "rev-vdW-DF2_prefactor_over_the_top_at_300_°C_per_s": "1.1e+13", "log10_rate_constant_per_s": {"rev-vdW-DF2": [13.0, 13.0, 13.1], "r²SCAN+rVV10": [13.0, 13.1, 13.1], "optB88-vdW": [13.0, 13.1, 13.1], "RPBE": [13.0, 13.1, 13.1], "range": [0.0, 0.1, 0.0], "range_without_RPBE": [0.0, 0.1, 0.0]}}, "backward": {"rev-vdW-DF2_zero_point_change_to_the_top_eV": 0.02, "rev-vdW-DF2_prefactor_over_the_top_at_300_°C_per_s": "5.5e+11", "log10_rate_constant_per_s": {"rev-vdW-DF2": [10.6, 10.8, 11.0], "r²SCAN+rVV10": [11.6, 11.6, 11.7], "optB88-vdW": [10.3, 10.6, 10.8], "RPBE": [7.8, 8.5, 9.0], "range": [3.8, 3.1, 2.7], "range_without_RPBE": [1.3, 1.0, 0.9]}}, "from_the_gas": {"about": "Of an ideal gas that is trapped at every collision, and then either leaves or takes this step, on 15 sites a nm².", "collisions_per_site_and_s_at_10_Pa": [6900.0, 6300.0, 5800.0], "log10_chance_per_collision": {"rev-vdW-DF2": [0.0, 0.0, 0.0], "r²SCAN+rVV10": [0.0, 0.0, 0.0], "optB88-vdW": [0.0, 0.0, 0.0], "RPBE": [-5.5, -5.5, -5.5], "range": [5.5, 5.5, 5.5], "range_without_RPBE": [0.0, 0.0, 0.0]}}}, "in_rev-vdW-DF2": {"apart": {"Al(MeCp)(CH3)2*": "Al to 2 Al and 1 Zr; C to 1 Al (×2)", "Al(MeCp)(CH3)*": "Al to 2 Al and 1 Zr; C to 1 Al", "CH3*": "C to 1 Al"}, "along_the_path": {"before": {"eV_against_the_top_on_the_structures_mesh": 0.0, "parting_Al1–C2_Å": 2.24, "bonded": "Al to 2 Al and 1 Zr; C to 1 Al (×2)"}, "top": {"eV_against_the_top_on_the_structures_mesh": 0.0, "parting_Al1–C2_Å": 2.24, "bonded": "Al to 2 Al and 1 Zr; C to 1 Al (×2)"}, "after": {"eV_against_the_top_on_the_structures_mesh": -0.14, "parting_Al1–C2_Å": 3.4, "bonded": "Al to 3 Al and 1 Zr; C to 1 Al (×2)"}}, "at_the_top": {"bonds_to_the_slab_Å": {"Al1–Al(s)": [2.6, 2.62], "Al1–Zr(s)": [2.92], "C2–Al(s)": [2.22], "C6–Al(s)": [2.34]}, "own_bonds_Å": {"Al1–C2": 2.24, "Al1–C6": 2.15, "C10–C14": 1.5, "Al1–C15": 2.1, "C14–C15": 1.46, "C15–C17": 1.46, "C17–C19": 1.39, "C14–C21": 1.39, "C19–C21": 1.45}, "bader_charge_e": -1.16, "bader_charges_e": {"Al1": 1.23, "C2": -0.85, "C6": -0.82, "C10": 0.02, "C14": -0.06, "C15": -0.48, "C17": -0.1, "C19": -0.15, "C21": -0.19}, "work_function_eV": {"clean": 4.21, "with_it": 3.63}, "d_band_centre_of_the_bonded_atoms_when_clean_eV": 1.24, "largest_move_of_a_slab_atom_Å": 0.11, "wavenumbers_cm-1": "48 70 77 102 116 126 139 145 155 176 177 185 213 233 281 293 350 366 397 409 502 545 575 614 626 631 658 742 772 812 823 871 919 960 989 1012 1019 1079 1173 1177 1199 1214 1309 1356 1362 1380 1386 1396 1398 1420 1429 1441 1495 2902 2909 2914 2941 2955 2971 2999 3015 3024 3029 3097 3108 3122", "structure_Å": "Al1 0.00 0.00 1.44; C2 2.07 0.11 2.27; H3 1.67 -0.46 3.13; H4 3.08 -0.35 2.16; H5 2.24 1.14 2.59; C6 -0.38 -1.94 2.29; H7 -0.09 -1.57 3.28; H8 0.14 -2.92 2.25; H9 -1.46 -2.15 2.32; C10 0.53 3.33 3.00; H11 0.32 4.41 2.98; H12 0.93 3.08 4.00; H13 1.33 3.13 2.27; C14 -0.71 2.55 2.71; C15 -0.91 1.13 2.97; H16 -0.38 0.65 3.80; C17 -2.33 0.86 2.73; H18 -2.83 -0.09 2.92; C19 -2.91 2.02 2.25; H20 -3.97 2.16 2.02; C21 -1.91 3.06 2.22; H22 -2.11 4.11 2.01; Zr(s) -0.33 0.33 -1.44; Al(s) 2.20 -0.13 0.07; Al(s) 0.14 -2.19 0.02"}}, "notes": ["No barrier was sought between the gas and its adsorbed state."], "run_times": ["a search for a fragment's poses with the learned potential PET-MAD (106 atoms): 1,421 s on 16 vCPUs (AMD EPYC).", "a search for a step's saddles with the learned potential PET-MAD (106 atoms): 780 s on 16 vCPUs (Intel Xeon).", "rev-vdW-DF2 search for a saddle and its ends in our DFT code, with the learned potential PET-MAD choosing the steps (106 atoms): 2,996 s on 16 vCPUs (Intel Xeon).", "rev-vdW-DF2 relaxation of a slab in our DFT code (84 atoms): 34 s on 16 vCPUs (Intel Xeon).", "rev-vdW-DF2 single point on a slab in our DFT code, with a search for lower electronic states, 3 runs (84 to 106 atoms): 63 to 366 s each on 16 vCPUs (AMD EPYC, Intel Xeon).", "r²SCAN+rVV10 single point on a slab in our DFT code, with a search for lower electronic states, 2 runs (84 to 106 atoms): 99 to 130 s each on 16 vCPUs (AMD EPYC).", "optB88-vdW single point on a slab in our DFT code, with a search for lower electronic states, 2 runs (84 to 106 atoms): 41 to 56 s each on 16 vCPUs (AMD EPYC).", "RPBE single point on a slab in our DFT code, with a search for lower electronic states, 2 runs (84 to 106 atoms): 27 to 31 s each on 16 vCPUs (AMD EPYC).", "searches for saddles and their ends with a learned potential, and not DFT (106 atoms): 36 s on one shared H100.", "rev-vdW-DF2 force constants of an adsorbate by finite differences in our DFT code, 4 runs (106 atoms): 393 to 1,171 s each on 16 vCPUs (AMD EPYC, Intel Xeon)."]}